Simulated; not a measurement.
{"formula": "RbMnBr3", "space_group": "P6_3cm", "property": "relaxed structure and formation energy", "method": {"name": "r²SCAN+U+rVV10 (U = 1.7 eV on Mn)", "program": "dft", "known_error": "On oxides and halides with a U in our tests, it missed measured formation enthalpies by 0.03 eV per atom and volumes by 2% on average. Its competing phases and elements may have used any of our builds. Put on one zero, their energies agreed within 0.13 meV per atom in nine of ten, but about one magnetic run in fifty ended in another state."}, "notes": ["A learned potential took the relaxation's first steps, and DFT finished it. No distortion of lower symmetry was looked for, except any that an order of spins or orbitals brings, so the crystal may be unstable against one.", "The hull is built from a list of measured and predicted phases of these elements, in the same method. Most of those were relaxed by a learned potential and then loosely by DFT, which in a few left the potential's cell as it was.", "The energies of the metals with a U, and of O₂, F₂ and Cl₂, each have a shift that is fitted to measured formation enthalpies.", "A label such as Mn1 counts that element's sites, in the structure's order.", "The formation energy is relative to bcc Rb, Mn's fitted energy and solid Br₂.", "The relaxed crystal is itself among the listed phases, one from the Materials Project.", "In our tests on five chlorides and bromides, the gap in r²SCAN with a U was up to 1.5 eV too narrow.", "r²SCAN+U+rVV10 can choose the wrong magnetic order, or give one to a crystal that really has none."], "structure": {"cell": {"a": 12.806, "c": 6.483}, "sites": [["Rb", "6c", 0.3354, 0, 0], ["Mn", "2a", 0, 0, 0.1787], ["Mn", "4b", "1/3", "2/3", 0.2949], ["Br", "6c", 0.1668, 0, 0.4264], ["Br", "12d", 0.1673, 0.499, 0.5464]], "relaxed_in": "r²SCAN+U+rVV10 (U = 1.7 eV on Mn)", "before_relaxation": {"source": "a calculated one from the Open Quantum Materials Database", "space_group": "P6_3cm", "cell": {"a": 13.061, "c": 6.567}, "sites": [["Rb", "6c", 0.3332, 0, 0], ["Mn", "2a", 0, 0, 0.1949], ["Mn", "4b", "1/3", "2/3", 0.3025], ["Br", "6c", 0.1634, 0, 0.4411], ["Br", "12d", 0.1706, 0.5033, 0.5546]]}}, "values": {"formation_energy_eV_per_atom": -1.583, "energy_above_hull_meV_per_atom": 0, "band_gap_eV": 4.1, "gap_is_direct": true, "least_direct_gap_eV": 4.1, "density_g_per_cm3": 4.11, "volume_Å3_per_atom": 30.69, "magnetic_order": "antiferromagnetic", "kind_of_order_is_decided_in_this_method": true, "net_moment_μB_per_formula_unit": 0.0, "dimensions_of_bonding": 3, "is_polar": true, "nearest_neighbours_Å": {"Mn–Br": 2.67, "Rb–Br": 3.51}, "neighbours": {"Rb": "12 Br at 3.51 to 4.30 Å [RbBr₁₂ anticuboctahedron]", "Mn1": "6 Br (3 at 2.67 and 3 at 2.69 Å) [MnBr₆ octahedron]", "Mn2": "6 Br (3 at 2.68 and 3 at 2.69 Å) [MnBr₆ octahedron, angles 87 to 93°]", "Br1": "2 Mn at 2.67 and 2.69 Å (74° apart) and 4 Rb (1 at 3.51, 2 at 3.75 and 1 at 4.30 Å)", "Br2": "2 Mn at 2.68 and 2.69 Å (74° apart) and 4 Rb at 3.62 to 4.13 Å"}, "shortest_distances_of_other_pairs_Å": {"Mn–Mn": 3.24}, "lowest_mixture_of_other_formulas": [{"formula": "Rb3Mn2Br7", "space_group": "I4/mmm", "share_of_atoms": 0.8, "formation_energy_eV_per_atom": -1.642, "structure_is_from": "the Materials Project"}, {"formula": "MnBr2", "space_group": "P-3m1", "share_of_atoms": 0.2, "formation_energy_eV_per_atom": -1.259, "structure_is_from": "the Materials Project"}], "energy_above_that_mixture_meV_per_atom": -17}, "measured": ["Measured on RbMnBr3 (CsNiCl3 type, P63/mmc): density 3.98 g/cm³ (298 K, pycnometry).", "Measured on RbMnBr3 (CsNiCl3 type, P63/mmc): density 4 g/cm³ (X-ray diffraction).", "Measured on RbMnBr3 (P63/mmc): volume 31.55 Å³/atom (diffraction).", "Measured on RbMnBr3 (P63/mmc): volume 31.43 Å³/atom (diffraction)."], "notes_on_the_results": {"notes": ["Through its 6 Br, each Mn shares faces with 2 Mn. That count leaves out Rb.", "Another structure of this formula, one built by analogy with a form of KMnBr₃, in space group Pnma, lies 2 meV per atom below the crystal, which counts as a tie, and its volume is about 3% smaller.", "Another structure of this formula, one from the Materials Project in space group P6_3/mmc, lies 2 meV per atom above the crystal, which counts as a tie, and has nearly the same volume.", "Occupations of the d shells' natural orbitals, out of 1 for each spin, with U = 1.7 eV on Mn: Mn1, majority 1.00 × 5 and minority 0.11 × 2, 0.03 × 3; Mn2, majority 1.00 × 5 and minority 0.11 × 2, 0.03 × 3.", "The band gap is direct, at Γ."]}, "run_times": {"relaxation_and_ground_state": ["The learned potential PET-OMat, first guess at the structure, which DFT may not use (30 atoms): 9 s on 4 vCPUs (Intel Xeon).", "r²SCAN+U+rVV10 single point, 3 runs (30 atoms, spin-polarised): from 49 s (16 k-points) to 2.9 min (54 k-points) on 4 vCPUs, summing to 4.6 min.", "r²SCAN+U+rVV10 single point, 3 runs (60 atoms, spin-polarised, light settings): from 3 s to 4 s (both of those: 2×2×2 k-mesh) on one H100 GPU, summing to 11 s.", "r²SCAN+U+rVV10 single point, 3 runs (spin-polarised): from 26 s to 66 s (both of those: 30 atoms, 54 k-points) on 16 vCPUs, summing to 2.1 min.", "r²SCAN+U+rVV10 relaxation, 3 runs (30 atoms, spin-polarised): from 31 s (16 k-points, 7 steps) to 62 s (54 k-points, 5 steps) on 16 vCPUs (AMD EPYC), summing to 2.5 min.", "r²SCAN+U+rVV10 single point, 17 runs (spin-polarised, light settings): from 10 s (30 atoms, 16 k-points) to 35 s (60 atoms, 8 k-points) on 16 vCPUs (AMD EPYC), summing to 4.8 min.", "r²SCAN+U+rVV10 single point with band energies, 2 runs (30 atoms, 54 k-points, spin-polarised): 35 s (bands at 4 k-points) and 89 s (bands at 32 k-points) on 16 vCPUs (AMD EPYC).", "Together these used 3.4 vCPU-hours and 11 s of an H100."]}}